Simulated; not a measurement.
{"formula": "ZrCoP", "space_group": "Pnma", "property": "surface energy and work function", "of": {"face": "(1 0 0)", "termination": "Zr, with Co at 0.75 Å beneath it as cut"}, "method": {"name": "r²SCAN on a slab", "program": "dft", "known_error": "In our r²SCAN tests, work functions were 0.2 eV too low on average and up to 0.7 (37 faces of 16 crystals), and five elements' mean surface energies within 21% of measurement; compounds' are untested."}, "notes": ["The slab has no spin, so any moment that Co would take up at the face is left out.", "The surface stress is rough: in our test on one face of a metal, it went from 0.8 to 1.9 N/m with the mesh and the thickness.", "The cut breaks 22.9 Zr–Co (2.76 to 2.97 Å), 15.3 Zr–P (2.66 Å), 15.3 Zr–Zr (3.21 to 3.29 Å), 7.6 Co–Co (2.67 Å) and 7.6 Co–P (2.31 Å) bonds per nm², for the two new faces together.", "The slab is bare and stoichiometric. A learned potential (PET-OMat) chose its cut and starting positions, from which r²SCAN relaxed it. A reconstruction may have been missed, and no other thickness was tried."], "structure": {"cell": {"a": 6.317, "b": 3.685, "c": 7.109}, "sites": [["Zr", "4c", 0.0174, 0.25, 0.1843], ["Co", "4c", 0.137, 0.25, 0.5605], ["P", "4c", 0.276, 0.25, 0.8889]], "relaxed_in": "r²SCAN", "starting_structure": "a calculated one from the Materials Project", "slab": {"atoms": 24, "thickness_A": 12.6, "surface_cell": {"a": 3.68, "b": 7.11, "gamma": 90.0}}}, "values": {"surface_energy_J_per_m2": 2.69, "work_function_eV": 3.09, "tensile_surface_stress_averaged_over_directions_N_per_m": 0.5, "outer_atoms_move_out_from_slab_middle_A": {"Zr": -0.21}}, "ground_state": {"method": "r²SCAN", "program": "dft", "energy_above_hull_meV_per_atom": 0, "magnetic_order": "none"}, "notes_on_the_results": {"notes": ["Another cut of this face gives 2.39 J/m²."]}, "run_times": {"this_property": ["The learned potential PET-OMat, first guess at the structure, which DFT may not use (12 atoms): 10 s on 4 vCPUs (AMD EPYC).", "The learned potential PET-OMat, screening and relaxations of candidate slabs, 3 runs (at most 112 atoms): from 34 s (1 face) to 3.2 min (13 faces) on 16 vCPUs, summing to 4.6 min.", "r²SCAN relaxation in a fixed cell, 4 runs (cell with vacuum): from 20 s (24 atoms, 60 k-points, 6 steps) to 2.0 min (60 atoms, 24 k-points, 5 steps) on 16 vCPUs (AMD EPYC), summing to 4.0 min.", "r²SCAN single point, 7 runs: from 18 s (12 atoms, 1,320 k-points) to 83 s (60 atoms, 48 k-points, cell with vacuum) on 16 vCPUs (AMD EPYC), summing to 4.6 min.", "Together these used 3.5 vCPU-hours.", "These runs were for 4 cuts of its faces together."]}}